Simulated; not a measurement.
{"formula": "CdNp4O12", "space_group": "C2/m", "property": "magnetic ground state among collinear orders", "method": {"name": "r²SCAN+U (U = 1 eV on Np)", "program": "dft", "known_error": "Our tests don't give its error for the magnetic order of a compound of Np or Pu, and it can choose the wrong order, or give one to a crystal that really has none."}, "notes": ["The moments are spins alone, and a site's is that within a sphere whose radius is about 0.4 of its atom's shortest bond.", "A label such as Np1 counts that element's sites, in the structure's order.", "The values with spin–orbit coupling rest on a further run, with no atom moved and the spins started along c. All the others leave it out. A small change in an actinide's spin doesn't show that the coupling matters little.", "The moments on neptunium are the spins alone, without the orbital moment, which opposes the spin and is usually as large or larger. The real moments on neptunium, and their order, may be quite different, or they may vanish.", "With spin–orbit coupling a gap in r²SCAN+U is usually too narrow, so it needn't be nearer the real one than the gap without.", "With a U, an order of the f orbitals can distort a crystal far more than it really does."], "caution": "Some of these results are doubtful; see the notes after them.", "structure": {"cell": {"a": 11.361, "b": 8.072, "c": 8.168, "beta": 133.25}, "sites": [["Cd", "2a", 0, 0, 0], ["Np", "4e", 0.25, 0.25, 0], ["Np", "4f", 0.25, 0.25, 0.5], ["O", "4i", 0.2808, 0, 0.5702], ["O", "4i", 0.2928, 0, 0.005], ["O", "8j", 0.0122, 0.1918, 0.8103], ["O", "8j", 0.2176, 0.2893, 0.7205]], "relaxed_in": "r²SCAN+U (U = 1 eV on Np)", "starting_structure": "a calculated one from the Alexandria database"}, "values": {"magnetic_order": "antiferromagnetic", "kind_of_order_is_decided_in_this_method": true, "net_moment_μB_per_formula_unit": 0.0, "site_moments_μB": {"Np1": [1.09, -1.09], "Np2": [1.81, -1.81], "O3": [0.05, -0.05]}, "with_spin_orbit": {"sizes_of_spin_moments_μB": {"Np": {"from": 1.01, "to": 1.68}}}, "without_it_on_the_same_k_points": {"sizes_of_spin_moments_μB": {"Np": {"from": 1.09, "to": 1.81}}}, "list_of_orders": [{"order": "the ground state's order (spins opposed in all of the Np1–Np1 pairs at 4.03 Å, all of the Np2–Np2 pairs at 4.03 Å, all of the Np1–Np2 pairs at 4.08 Å, none at 4.15 Å and all of the Np1–Np1 pairs at 5.68 Å)", "energy_meV_per_magnetic_atom": -14.0}, {"order": "spins opposed in all of the Np1–Np1 pairs at 4.03 Å, all of the Np2–Np2 pairs at 4.03 Å, none of the Np1–Np2 pairs at 4.08 Å, none at 4.15 Å and none of the Np1–Np1 pairs at 5.68 Å", "energy_meV_per_magnetic_atom": -12.4}, {"order": "spins opposed in all of the Np1–Np1 pairs at 4.03 Å, all of the Np2–Np2 pairs at 4.03 Å, half of the Np1–Np2 pairs at 4.08 Å, half at 4.15 Å and none of the Np1–Np1 pairs at 5.68 Å", "energy_meV_per_magnetic_atom": -9.3}, {"order": "spins opposed in all of the Np1–Np1 pairs at 4.03 Å, all of the Np2–Np2 pairs at 4.03 Å, all of the Np1–Np2 pairs at 4.08 Å, all at 4.15 Å and none of the Np1–Np1 pairs at 5.68 Å", "energy_meV_per_magnetic_atom": -7.3}, {"order": "parallel spins", "energy_meV_per_magnetic_atom": 0}]}, "ground_state": {"method": "r²SCAN+U", "program": "dft", "energy_above_hull_meV_per_atom": 88}, "notes_on_the_results": {"notes": ["By their coarse meshes of k-points, the list's energies can be several meV off.", "The crystal's relaxation began in space group Immm with 17 atoms in the primitive cell, and didn't keep that symmetry.", "Spins are opposed in all of the Np1–Np1 pairs at 4.04 Å and in all of the Np2–Np2 pairs at 4.04 Å. The spins form alternating (1 1 −1) layers, 2.9 Å apart. The pairs that O bridges at over 140° are Np–O–Np at 4.04 Å (154 to 156°) and 4.08 Å (157°), all opposed; and Np–O–Np at 4.14 Å (147°), all parallel.", "This is the lowest state found from 19 collinear starts. The list's distances and energies, per Np, are from rougher runs with fewer k-points, on the structure relaxed from parallel spins. With the two compared states relaxed and with the full k-points, this state lies 14.8 meV per Np below parallel spins. The list leaves out further states, from −9.2 up.", "The electrons with a U may settle in several states, and this is the lowest that a search found in this cell. The orbitals with a U have less symmetry than the starting structure, and the atoms were free to follow."]}}